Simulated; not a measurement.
{"formula": "Na3U2VSe6", "space_group": "C2/m", "property": "refractive index and optical absorption", "method": {"name": "r²SCAN by independent particles, moved to HSE06's gap, without excitons, local fields, phonons or spin–orbit coupling", "program": "dft", "known_error": "We have no test on magnets, and in our tests on 54 other crystals with direct gaps over 1.2 eV, it missed the refractive index measured below the gap by 3% on average."}, "notes": ["Spin–orbit coupling, which is left out, splits a partly filled f shell, and may change the gap and this spectrum markedly.", "HSE06 can open a false gap in a magnetic chalcogenide, pnictide or intermetallic compound of V, Cr, Fe, Co or Ni that is really a metal, or make a real gap far too wide: in one of our tests three times the measured one.", "The onsets share the error of HSE06's gap. We have no test on such magnets, and in our tests on four magnetic dioxides of actinides HSE06 missed the measured gap by 0.3 eV on average.", "Coordinates of k are in the reciprocal axes of the conventional cell.", "The remaining notes are on the crystal's structure and ground state.", "A partly filled 5f shell has several states in r²SCAN, and a calculation can end in one that is up to 0.1 eV per atom above the lowest, with another gap and another ranking of the magnetic orders.", "The ground state's moments on uranium are the spins alone, without the orbital moments that spin–orbit coupling brings. The real moments on uranium, and their order, may be quite different, or they may vanish.", "r²SCAN puts the filled 5f levels of uranium too high and the empty ones too low, so the real gap may be much wider than r²SCAN's.", "r²SCAN can choose the wrong magnetic order, or give one to a crystal that really has none."], "caution": "Some of these results are doubtful; see the notes after them.", "structure": {"cell": {"a": 7.135, "b": 12.148, "c": 7.348, "beta": 108.95}, "sites": [["Na", "2a", 0, 0, 0], ["Na", "4g", 0, 0.3324, 0], ["U", "4h", 0, 0.1681, 0.5], ["V", "2d", 0, 0.5, 0.5], ["Se", "4i", 0.2578, 0, 0.7238], ["Se", "8j", 0.2341, 0.3411, 0.7304]], "relaxed_in": "r²SCAN", "starting_structure": "a calculated one from the Alexandria database"}, "values": {"refractive_index_at_long_wavelengths": 2.89, "electronic_permittivity": 8.36, "refractive_index_at_589_nm": 2.41, "refractive_index_at_589_nm_by_polarisation": {"along b": 2.0, "nearly perpendicular to the ab plane": 2.47, "at 6° from a": 2.73}, "birefringence_at_long_wavelengths": 1.101, "birefringence_at_589_nm": 0.723, "abbe_number": null, "onset_of_direct_absorption_at_1_per_μm_eV": 0.93, "onset_above_band_gap_eV": 0.24, "onset_of_direct_absorption_at_10_per_μm_eV": 0.98, "direct_absorption_at_589_nm_per_μm": 6.8, "efficiency_of_an_ideal_solar_cell_0.5_μm_thick_by_direct_absorption_percent": 20.0}, "ground_state": {"method": "r²SCAN", "program": "dft", "energy_above_hull_meV_per_atom": 12, "magnetic_order": "ferromagnetic", "kind_of_order_is_decided_in_this_method": false}, "notes_on_the_results": {"notes": ["Every transition is moved up by 0.55 eV, which makes the least direct gap 0.79 eV, as in HSE06. The band gap in HSE06 is 0.69 eV, and without phonons nothing is absorbed between the two.", "The transition across r²SCAN's least direct gap, at a point near k = (0, 0.75, 0), is forbidden or nearly so: its Kane energy 2|p|²/m is under 0.01 eV. No transition at that point up to 3.0 eV higher has a mean Kane energy of 1 eV.", "Some polarisation reaches 1 per μm at 0.83 eV, and at 1.57 eV all of them do, a spread of 0.74 eV. The first polarisation lies along a and the last nearly perpendicular to the ab plane, 85° apart. In between, the strongest absorption falls back to 1.3 per μm, at 0.93 eV.", "Up to 8 eV, the mean ε₂, smoothed by 0.1 eV, has peaks of 8.1 at 1.1 eV, 3.2 at 1.9 eV, 7.3 at 4.6 eV and 7.4 at 7.4 eV.", "Light of 589 nm lies above the direct gap, so the index there is the real part of a complex one, which we haven't tested and which can change fast with the wavelength. The mean index doesn't rise from 656 nm to 486, where it is 2.49 and 2.38, so it has no Abbe number.", "Sunlight (AM1.5G) offers 60.8 mA/cm² above the band gap of 0.69 eV, of which a film 500 nm thick on a mirror, with no reflection at its front, absorbs 52.5 by direct transitions. With only the radiative loss of a perfect absorber with that gap, a film's efficiency would be 20.0%. That is as uncertain as the absorption near the edge.", "The shift exceeds the gap that it corrects, so the strength of the absorption near the edge is uncertain. Where that absorption is strong, the index is uncertain too, even at long wavelengths. In a magnet one shift for all transitions is crude, and those within an ion's own shell, which colour many such crystals, are missing. With uranium, spin–orbit coupling could lower the edge by anything from almost nothing to about 1.2 eV, and no value from this spectrum is corrected for that. If p, d or f levels of uranium form a band edge, spin–orbit coupling mixes them, which can brighten a weak or forbidden transition, though not one that parity forbids, and can shrink the spread between polarisations. r²SCAN misplaces the f levels of uranium, so the transitions from or to them are unreliable.", "The remaining notes are on the crystal's structure and ground state.", "The magnetic order is undecided, since the lowest states are too close to rank with confidence."]}, "run_times": {"this_property": ["HSE06 single point with band energies, 4 runs (12 atoms, 3×3×3 k-mesh, spin-polarised): from 12 min (bands at 7 k-points) to 74 min (bands at 17 k-points) on 16 vCPUs (Intel Xeon), summing to 3.1 h.", "PBEsol+U single point, 2 runs (12 atoms, 8 k-points, spin-polarised): 24 to 61 s each on 4 vCPUs (Intel Xeon).", "PBEsol+U search for the lowest filling of the orbitals (12 atoms, 8 k-points, spin-polarised, light settings): 11 min on 4 vCPUs (Intel Xeon).", "r²SCAN single point with independent-particle optics, 2 runs (12 atoms, 180 k-points, spin-polarised): 3.9 min (1 k-point for the optics, 45 empty bands) and 14 min (85 empty bands, k·p interpolation between the k-points) on 16 vCPUs (Intel Xeon).", "Together these used 55 vCPU-hours."]}}